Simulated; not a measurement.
{"formula": "Cs2Na3TlO4", "space_group": "P2_1/c", "property": "effective masses", "method": {"name": "r²SCAN without spin–orbit coupling or phonons, as the bare bands' conductivity masses, averaged over each edge's carriers at 300 K", "program": "The DFT code and BoltzTraP2 26.3.1", "known_error": "We have no test on bands as narrow as its holes', whose masses depend strongly on the functional, and whose real carriers often hop as small polarons, while in our tests the electrons' masses of 12 semiconductors were 8% off HSE06's."}, "notes": ["A carrier's mass is the harmonic mean over directions.", "The distance to the next band is the least at one k-point, among the states within 0.1 eV of the edge.", "The remaining notes are on the crystal's structure and ground state.", "The gap in r²SCAN is typically 20 to 30% too narrow, by our tests."], "values": {"electron_mass_mₑ": 0.44, "electron_masses_by_direction_mₑ": {"at 24° from [101]": 0.4, "across that direction": 0.46}, "electron_density_of_states_mass_mₑ": 0.43, "effective_density_of_conduction_states_at_300_K_per_cm3": 7e+18, "conduction_bottom_at": "Γ", "distance_to_the_next_conduction_band_eV": 0.77, "hole_mass_mₑ": 5.1, "hole_masses_by_direction_mₑ": {"at 5° from c": 2.3, "at 5° from the normal to the bc plane": 8.0, "along b": 47}, "hole_density_of_states_mass_mₑ": 9.5, "effective_density_of_valence_states_at_300_K_per_cm3": 7.3e+20, "valence_top_at": "Γ", "distance_to_the_next_valence_band_eV": 0.0}, "structure": {"cell": {"a": 6.409, "b": 10.152, "c": 12.618, "beta": 111.15}, "sites": [["Cs", "4e", 0.216, 0.23, 0.1085], ["Cs", "4e", 0.2182, 0.002, 0.8641], ["Na", "4e", 0.1143, 0.7436, 0.198], ["Na", "4e", 0.1373, 0.0073, 0.4315], ["Na", "4e", 0.4089, 0.5254, 0.7945], ["Tl", "4e", 0.4022, 0.7199, 0.0631], ["O", "4e", 0.2357, 0.5586, 0.123], ["O", "4e", 0.2479, 0.1772, 0.3456], ["O", "4e", 0.2753, 0.5985, 0.6085], ["O", "4e", 0.2744, 0.6902, 0.8805]], "relaxed_in": "r²SCAN", "starting_structure": "a calculated one from the Materials Project"}, "ground_state": {"method": "r²SCAN", "program": "dft", "energy_above_hull_meV_per_atom": 0, "magnetic_order": "none"}, "run_times": {"this_property": ["r²SCAN single point with band energies, 7 runs (40 atoms, 16 k-points): from 9 s (bands at 5 k-points) to 2.6 min (bands at 320 k-points) on 16 vCPUs, summing to 7.8 min.", "BoltzTraP2, band interpolation and Boltzmann transport (40 atoms, 23 bands, 457 irreducible k-points): 19 s on 4 vCPUs (AMD EPYC).", "Together these used 2.1 vCPU-hours."]}}